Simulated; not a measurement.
{"formula": "Cu2SeS", "space_group": "P-4m2", "property": "optical response and colour of a metal", "method": {"name": "r²SCAN", "program": "dft", "known_error": "In our tests on 21 metals, its reflectance near 633 nm missed the measured one by 4 percentage points in the median, but by 19 to 28 in copper, TiN and AuAl₂, and in an earlier test by 38 in VN."}, "notes": ["The spectrum is that of independent particles, without local fields or spin–orbit coupling. The free electrons' damping isn't calculated, but taken as 0.1 eV. The transitions between bands are smeared by 0.1 eV, and their lifetimes, which would smooth peaks and dips, are left out.", "A reflectance is a flat surface's at normal incidence, and the colour is that of its mirror reflection in daylight. They and ε are means over polarisations. The film is free-standing and has that mean ε, and the sunlight is AM1.5G. The sphere is far smaller than the wavelength, and a value for a range is a mean over photon energy. The dip is the lowest clear local minimum from 390 to 750 nm, and its place is only rough.", "r²SCAN puts the filled d bands of Cu too high, so any transitions from them begin too low, in a true metal by some tenths of an eV.", "The lowest plasmon is taken as the first energy at which ε₁ rises through zero with an ε₂ under 2, or under 5 if that zero is sharp. The strongest peak of energy loss can lie far higher."], "values": {"unscreened_plasma_energy_of_free_electrons_eV": 5.23, "least_unscreened_plasma_energy_over_polarisations_eV": 4.71, "polarisation_of_plasmon_and_onset": "across c", "lowest_plasmon_eV": 2.48, "interband_onset_eV": null, "width_of_clear_window_above_plasmon_eV": 0.05, "reflectance_percent": {"450 nm": 22, "550 nm": 81, "633 nm": 88, "650 nm": 88}, "permittivity_at_633_nm": {"ε1": -5.9, "ε2": 1.1}, "dip_in_reflectance": {"wavelength_nm": 490, "reflectance_percent": 8}, "interband_ε2": {"0.5 eV": 40, "0.75 eV": 21, "1 eV": 6.6, "1.25 eV": 3.3, "1.5 eV": 1.8, "2 eV": 0.67, "3 eV": 2.1, "5 eV": 1.3}, "plasmonic_quality_−ε1/ε2_at_633_nm": 5.2, "colour_CIELAB": {"L*": 89, "a*": -1, "b*": 62, "C*": 62}, "sunlight_absorbed_by_an_opaque_piece_percent": 26, "daylight_through_a_10_nm_film_percent": 88, "width_of_hyperbolic_range_eV": 0.0, "absorption_of_a_small_sphere_in_water_um2_per_um3": {"400 to 700 nm": 61, "700 to 1350 nm": 3.2}, "mean_interband_ε2_from_800_to_2500_nm": 13}, "structure": {"cell": {"a": 3.74, "c": 5.322}, "sites": [["Cu", "2g", 0, 0.5, 0.2712], ["Se", "1a", 0, 0, 0], ["S", "1c", 0.5, 0.5, 0.5]], "relaxed_in": "r²SCAN", "starting_structure": "a calculated one, made by putting other elements into a structure from the Materials Project or the Crystallography Open Database and relaxing it with the learned potential PET-OMat"}, "ground_state": {"method": "r²SCAN", "program": "dft", "energy_above_hull_meV_per_atom": 15, "magnetic_order": "none"}, "notes_on_the_results": {"notes": ["The free electrons' plasma energy is 5.23 eV (5.5 across c and 4.7 along c). The plasmon is given for light polarised across c, where the crystal conducts best. With the transitions between bands, the lowest plasmon lies at 2.48 eV, where that polarisation's ε₁ rises through zero and ε₂, with the free electrons' part, is 0.75.", "Up to 8 eV, the mean ε₂ of the transitions between bands has local peaks of 3.0 at 2.8 eV and 11 at 6.2 eV. For light polarised across c, the ε₂ of the transitions between bands is already over 1 at 0.3 eV, the lowest energy that is looked at, so no onset is given. But it falls under 1 higher up. Counting only energies below 5 eV, it stays there longest from 1.83 eV, and that stretch ends at 2.53 eV. It stays under 1 from the plasmon up to 2.53 eV, which is a clear window of 0.05 eV, less than the transitions are smeared by.", "Between 0.5 and 5 eV, a small sphere of it in water absorbs with its most prominent peak at 2.16 eV, where its cross-section for each volume is 330 μm² per μm³ and ε is −3.6 + 0.69i. The sphere's plasmon needs ε₁ near −3.5 and a small ε₂.", "From 6.39 eV to 6.57 eV, ε₁ is negative for one polarisation and positive for another, and that is the widest of several such stretches. But to count as hyperbolic it has to be larger in size than ε₂ in both, and no such range is 0.05 eV wide. Within that stretch it comes nearest at 6.48 eV, where ε is −0.20 + 7.7i across c and 1.4 + 7.3i along c."]}, "run_times": {"this_property": ["r²SCAN single point with independent-particle optics (4 atoms, 768 k-points, 384-point k-mesh for the optics, 54 bands, k·p interpolation between the k-points): 36 s on 4 vCPUs (AMD EPYC)."]}}